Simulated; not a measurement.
{"formula": "Ag2NiCrF7", "space_group": "Imma", "property": "refractive index and optical absorption", "method": {"name": "r²SCAN+U by independent particles, moved to HSE06's gap, without excitons, local fields, phonons or spin–orbit coupling", "program": "dft", "known_error": "We have no test on magnets, and in our tests on 54 other crystals with direct gaps over 1.2 eV, it missed the refractive index measured below the gap by 3% on average."}, "notes": ["In a magnet one shift for all transitions is crude, and those within an ion's own shell, which colour many such crystals, are missing.", "The onsets share the error of HSE06's gap. In our tests on 44 magnetic insulators of 3d metals, HSE06 missed the measured gap, mostly an edge of absorption, by 0.7 eV on average, and was usually too wide.", "The remaining notes are on the crystal's structure and ground state.", "In our tests on five chlorides and bromides, the gap in r²SCAN with a U was up to 1.5 eV too narrow. We have tested no fluoride, whose gap may be several eV too narrow.", "r²SCAN+U can choose the wrong magnetic order, or give one to a crystal that really has none."], "caution": "The crystal's structure or ground state is in some doubt; see the notes after the results.", "values": {"refractive_index_at_long_wavelengths": 1.63, "electronic_permittivity": 2.67, "refractive_index_at_589_nm": 1.65, "refractive_index_at_589_nm_by_polarisation": {"along a": 1.64, "along b": 1.66, "along c": 1.66}, "birefringence_at_long_wavelengths": 0.018, "birefringence_at_589_nm": 0.019, "abbe_number": 47, "onset_of_direct_absorption_at_1_per_μm_eV": 4.38, "onset_above_band_gap_eV": 0.85, "onset_of_direct_absorption_at_10_per_μm_eV": 6.07, "direct_absorption_at_589_nm_per_μm": 0, "efficiency_of_an_ideal_solar_cell_0.5_μm_thick_by_direct_absorption_percent": 0.0}, "structure": {"cell": {"a": 7.351, "b": 10.281, "c": 7.584}, "sites": [["Ag", "4a", 0, 0, 0], ["Ag", "4c", 0.25, 0.25, 0.25], ["Ni", "4b", 0, 0, 0.5], ["Cr", "4d", 0.25, 0.25, 0.75], ["F", "4e", 0, 0.25, 0.8305], ["F", "8h", 0, 0.0961, 0.274], ["F", "16j", 0.2011, 0.1207, 0.5778]], "relaxed_in": "r²SCAN+U (U = 2.4 eV on Ni and 1 eV on Cr)", "starting_structure": "a calculated one from the Materials Project"}, "ground_state": {"method": "r²SCAN+U", "program": "dft", "energy_above_hull_meV_per_atom": 9, "magnetic_order": "ferrimagnetic", "kind_of_order_is_decided_in_this_method": false}, "notes_on_the_results": {"notes": ["Every transition is moved up by 1.57 eV, which makes the least direct gap 3.52 eV, as in HSE06. That is also its band gap.", "The transition across r²SCAN+U's least direct gap, at Γ, is forbidden or nearly so: its Kane energy 2|p|²/m is under 0.01 eV. No transition at that point up to 3.0 eV higher has a mean Kane energy of 1 eV.", "Direct absorption that is under 1 per μm, but can still matter in a thick piece, begins at the least direct gap of 3.52 eV.", "Some polarisation reaches 1 per μm at 4.34 eV, and at 4.44 eV all of them do, a spread of 0.10 eV. By axis, it is first reached at 4.34 eV along a, 4.44 eV along b and 4.38 eV along c.", "Up to 11 eV, the mean ε₂, smoothed by 0.1 eV, has peaks of 0.72 at 6.3 eV and 3.1 at 10.0 eV.", "The remaining notes are on the crystal's structure and ground state.", "The magnetic order is undecided, since the lowest states are too close to rank with confidence.", "The gap depends on the order: in r²SCAN+U and on the same k-points, another state, with opposed spins and no net moment, has a gap that is 0.21 eV wider."]}, "run_times": {"this_property": ["HSE06 single point with band energies (22 atoms, 3×3×3 k-mesh, bands at 5 k-points, spin-polarised): 71 s on 16 vCPUs (AMD EPYC).", "r²SCAN+U single point with independent-particle optics (22 atoms, 144 k-points, 72-point k-mesh for the optics, 204 bands, k·p interpolation between the k-points, spin-polarised): 82 s on 16 vCPUs (AMD EPYC).", "r²SCAN+U single point with independent-particle optics (22 atoms, 144 k-points, 1 k-point for the optics, 51 empty bands, spin-polarised): 49 s on 16 vCPUs (AMD EPYC).", "Together these used 54 vCPU-minutes."]}}